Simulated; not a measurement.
{"material": "ZnO with Mg on 50% of the cation sites, as a (0001) film at +2% biaxial strain", "series": ["ZnO with n Mg on cation sites, in a cell of 48 formula units, as a film at +2% strain: the number n changes", "ZnO with 24 Mg on cation sites, in a cell of 48 formula units, as a film: the strain changes"], "method": "Plane-wave PAW DFT in our DFT code, with static nuclei, in a neutral periodic cell of 48 formula units, Zn24Mg24O48. Structures were searched with the learned potential PET-MAD, which also proposed the steps, and relaxed on r²SCAN+rVV10's forces at the k-point (¼, ¼, ¼). Values in r²SCAN, PBEsol and LDA are each relaxed again in that functional, on its own lattice, and HSE06's are single points on the r²SCAN+rVV10 structures. Energies, gaps and charges are taken on four k-points that include Γ, after a search for lower electronic states, which also tries spin in the main method, and in the others if the gap is narrow. A gap is between the last filled and the first empty level there, a defect's included. The smooth cutoff is centred at 570 eV, or 510 eV in HSE06. The film is a bulk cell with no surfaces, whose plane is held at this strain from the same composition's stress-free wurtzite phase (positive is tensile). Its height is free. The cations are in one fixed quasi-random arrangement. Coordinations are Hoppe's effective ones, with their weighted bond lengths. The layered structure is the wurtzite's own cell, relaxed with each column's mean buckling held at zero, so it needn't be a minimum. Two cells' levels are lined up by the mean electrostatic potential at their O atoms. There is no vibrational, surface or interface energy.", "known_errors": ["The checks against measurements give mean differences, for r²SCAN+rVV10 unless another method is named. Our marks were set beforehand. A value's is in brackets, and changes between compositions or stresses have to be within 50% of their size, with 80% going the right way.", "The lattice constant a, against AlScN and GaScN films: 0.8% off on 13 values (mark 1%); the changes are 31% off; 9 of 9 go the right way. This met our marks.", "The ratio c/a, against AlScN, AlBN, GaScN and ZnMgO films: 0.9% off on 20 values (mark 1.5%); the changes are 33% off; 12 of 12 go the right way. This met our marks.", "The HSE06 gap, against AlScN, AlBN, AlYN and ZnMgO films: 12% off on 13 values (mark 10%); the changes are 39% off; 7 of 8 go the right way. This missed our marks.", "The dopant's share past which rock salt is lower than wurtzite, against where it first appears in films: 33% off on 4 values (mark 25%). This missed our marks. It's 49% against 35 to 40% in AlScN, 37% against 58% in ZnMgO, and 19% against 30% in AlCrN.", "Other dopants weren't checked, nor the effects of vacancies or strain.", "VASP's r²SCAN+rVV10 differs by 1% on 7 energies (of 339 meV per formula unit on average).", "In undoped crystals, on 33 energies (of 350 meV per formula unit on average), the differences from the RPA are 3% for r²SCAN+rVV10, 5% for r²SCAN, 9% for PBEsol, 6% for LDA and 4% for HSE06.", "A doped cell's stress-free phases are searched twice, the second time harder. So a lower form may remain.", "Another quasi-random arrangement of the dopants changed 36 energies between phases by 5% on average, and 27 meV per formula unit at most."], "energy_over_the_wurtzite_phase_meV_per_formula_unit": {"layered hexagonal (held flat)": {"r²SCAN+rVV10": 65.8, "r²SCAN": 74.8, "PBEsol": 73.4, "LDA": 71.1, "HSE06": 101.7, "methods_agree_on_the_sign": "yes"}}, "lowest_of_these": {"r²SCAN+rVV10": "wurtzite", "r²SCAN": "wurtzite", "PBEsol": "wurtzite", "LDA": "wurtzite", "HSE06": "wurtzite"}, "changes": {"from": "ZnO with Mg on 50% of the cation sites, as a (0001) film at 0% biaxial strain", "the layered hexagonal (held flat) phase's energy over the wurtzite phase's, in meV per formula unit": {"r²SCAN+rVV10": -105.0, "r²SCAN": -102.5, "PBEsol": -97.4, "LDA": -106.1, "HSE06": -105.0, "methods_agree_on_the_sign": "yes"}, "the wurtzite phase's gap, in eV": {"r²SCAN+rVV10": -0.03, "r²SCAN": -0.04, "PBEsol": -0.04, "LDA": -0.03, "HSE06": -0.08, "methods_agree_on_the_sign": "too close to tell"}, "the wurtzite phase's last filled and first empty levels, in eV": {"HSE06": [0.02, -0.07]}}, "phases": {"wurtzite": {"search": "PET-MAD relaxed 17 starts, of which 17 kept this phase, and r²SCAN+rVV10 refined 1.", "r²SCAN+rVV10": {"a_A": 3.312, "c_A": 4.993, "c_over_a": 1.508, "mean_u": 0.3988, "least_and_most_buckling_of_a_column_A": [0.5, 0.51], "volume_per_cation_site_A3": 23.72, "by_element": {"Zn": {"coordination": 4.0, "bond_A": 1.986, "bader_charge_e": 1.27}, "Mg": {"coordination": 4.0, "bond_A": 1.977, "bader_charge_e": 1.74}, "O": {"coordination": 4.0, "bond_A": 1.981, "bader_charge_e": -1.5}}, "mean_stress_in_the_plane_GPa": 3.4}, "r²SCAN": {"a_A": 3.319, "c_A": 5.019}, "PBEsol": {"a_A": 3.32, "c_A": 5.022}, "LDA": {"a_A": 3.28, "c_A": 4.953}, "gap_eV": {"r²SCAN+rVV10": 2.41, "r²SCAN": 2.44, "PBEsol": 1.82, "LDA": 1.95, "HSE06": 3.63}}, "layered hexagonal (held flat)": {"r²SCAN+rVV10": {"a_A": 3.312, "c_A": 4.476, "c_over_a": 1.351, "mean_u": 0.5, "least_and_most_buckling_of_a_column_A": [0.0, 0.0], "volume_per_cation_site_A3": 21.26, "by_element": {"Zn": {"coordination": 3.8, "bond_A": 1.951, "bader_charge_e": 1.29}, "Mg": {"coordination": 4.3, "bond_A": 1.964, "bader_charge_e": 1.74}, "O": {"coordination": 4.0, "bond_A": 1.959, "bader_charge_e": -1.51}}, "mean_stress_in_the_plane_GPa": -13.7}, "r²SCAN": {"a_A": 3.319, "c_A": 4.498}, "PBEsol": {"a_A": 3.32, "c_A": 4.513}, "LDA": {"a_A": 3.28, "c_A": 4.443}, "gap_eV": {"r²SCAN+rVV10": 2.59, "r²SCAN": 2.63, "PBEsol": 2.0, "LDA": 2.15, "HSE06": 3.87}, "last_filled_and_first_empty_levels'_shifts_from_the_wurtzite_phase_eV": {"HSE06": [0.28, 0.52]}}}, "r²SCAN+rVV10_structure_of_the_wurtzite_phase": {"cell_A": [[9.936, 0.0, 0.0], [0.0, 11.474, 0.0], [0.0, 0.0, 9.986]], "fractional_positions": {"Zn": "0.9982 0.9973 0.9997; 0.1696 0.2488 0.9999; 0.0017 0.0015 0.5000; 0.1638 0.2520 0.4995; 0.9999 0.1673 0.7517; 0.1689 0.4156 0.7528; 0.9995 0.6648 0.2491; 0.9994 0.4979 0.5018; 0.0012 0.6669 0.7501; 0.3339 0.1687 0.2527; 0.5000 0.4162 0.2526; 0.5026 0.2502 0.5020; 0.5015 0.9168 0.2498; 0.4978 0.9174 0.7513; 0.8319 0.2496 0.0009; 0.6647 0.0008 0.5015; 0.8334 0.2493 0.4999; 0.6665 0.1674 0.7524; 0.8324 0.4165 0.7513; 0.6640 0.4993 0.0004; 0.8326 0.9152 0.2527; 0.6700 0.5012 0.4991; 0.8328 0.7467 0.5010; 0.6675 0.6667 0.7533", "Mg": "0.9990 0.1658 0.2461; 0.1663 0.4163 0.2474; 0.9998 0.4998 0.9968; 0.1659 0.7494 0.0010; 0.1643 0.9163 0.2504; 0.1650 0.7496 0.4999; 0.1660 0.9176 0.7509; 0.3332 0.0022 0.0019; 0.4990 0.2522 0.9985; 0.3338 0.0003 0.4984; 0.3333 0.1665 0.7470; 0.5018 0.4178 0.7470; 0.3361 0.5005 0.0010; 0.4987 0.7512 0.9992; 0.3339 0.6670 0.2522; 0.3316 0.5000 0.5002; 0.5019 0.7501 0.5015; 0.3318 0.6663 0.7509; 0.6682 0.9986 0.9978; 0.6663 0.1661 0.2484; 0.8330 0.4164 0.2476; 0.8360 0.7504 0.9976; 0.6674 0.6672 0.2474; 0.8340 0.9182 0.7456", "O": "0.9986 0.9989 0.1996; 0.1665 0.2493 0.1998; 0.9996 0.1668 0.4449; 0.1663 0.4176 0.4457; 0.0008 0.0013 0.6994; 0.1661 0.2502 0.6991; 0.0001 0.1662 0.9522; 0.1685 0.4170 0.9532; 0.9995 0.4987 0.1950; 0.1674 0.7498 0.2002; 0.9996 0.6649 0.4496; 0.1673 0.9161 0.4488; 0.0009 0.4988 0.7024; 0.1671 0.7513 0.6988; 0.0011 0.6661 0.9493; 0.1680 0.9163 0.9502; 0.3320 0.0007 0.2013; 0.5000 0.2503 0.1970; 0.3335 0.1680 0.4536; 0.5003 0.4174 0.4536; 0.3316 0.0001 0.6974; 0.5004 0.2508 0.7021; 0.3348 0.1666 0.9452; 0.4993 0.4172 0.9449; 0.3336 0.5006 0.2003; 0.4996 0.7496 0.1985; 0.3336 0.6673 0.4513; 0.4998 0.9163 0.4499; 0.3339 0.5003 0.6988; 0.4997 0.7493 0.7006; 0.3327 0.6668 0.9496; 0.4989 0.9177 0.9510; 0.6677 0.9997 0.1965; 0.8326 0.2498 0.2002; 0.6667 0.1663 0.4466; 0.8340 0.4158 0.4463; 0.6657 0.0008 0.7018; 0.8331 0.2500 0.6993; 0.6652 0.1662 0.9527; 0.8324 0.4166 0.9511; 0.6661 0.5000 0.2003; 0.8340 0.7499 0.1961; 0.6663 0.6671 0.4456; 0.8330 0.9159 0.4540; 0.6682 0.5013 0.6986; 0.8336 0.7501 0.7013; 0.6668 0.6678 0.9536; 0.8330 0.9156 0.9435"}}, "run_times": ["one phase's search with PET-MAD, and its r²SCAN+rVV10 relaxations in our DFT code (96 atoms): 93 s on 4 vCPUs (AMD EPYC).", "one phase's search with PET-MAD, and its r²SCAN+rVV10 relaxations in our DFT code (96 atoms): 87 s on 8 vCPUs (AMD EPYC).", "one phase's r²SCAN+rVV10 relaxations in our DFT code as a clamped film, with starts and steps from PET-MAD (96 atoms): 109 s on 8 vCPUs (AMD EPYC).", "one route's r²SCAN+rVV10 relaxations and elastic bands in our DFT code, with starts and steps from PET-MAD (96 atoms): 991 s on 8 vCPUs (Intel Xeon).", "r²SCAN+rVV10 single points in our DFT code, with a search for lower electronic states and Bader charges (96 atoms): 962 s on 8 vCPUs (Intel Xeon).", "the phases, bands and saddle relaxed again in r²SCAN, in our DFT code, with steps from PET-MAD (96 atoms): 1,204 s on 8 vCPUs (Intel Xeon).", "r²SCAN single points in our DFT code, with a search for lower electronic states (96 atoms): 325 s on 8 vCPUs (Intel Xeon).", "the phases, bands and saddle relaxed again in PBEsol, in our DFT code, with steps from PET-MAD (96 atoms): 502 s on 8 vCPUs (Intel Xeon).", "PBEsol single points in our DFT code, with a search for lower electronic states (96 atoms): 191 s on 8 vCPUs (Intel Xeon).", "the phases, bands and saddle relaxed again in LDA, in our DFT code, with steps from PET-MAD (96 atoms): 392 s on 8 vCPUs (AMD EPYC).", "LDA single points in our DFT code, with a search for lower electronic states (96 atoms): 196 s on 8 vCPUs (Intel Xeon).", "HSE06 single points in our DFT code, with a search for lower electronic states (96 atoms): 698 s on 16 vCPUs (AMD EPYC)."]}